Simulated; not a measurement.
{"formula": "BaSn2Te3", "space_group": "P-3m1", "property": "large polarons", "method": {"name": "r²SCAN+rVV10, by Fröhlich's model and Feynman's solution of it, from the band masses, the Born charges and the vibrations at Γ, with the response to a field in r²SCAN", "program": "dft", "known_error": "In our tests on six simple semiconductors and halides, the electrons' coupling lay within 20% of the value that follows from measurements in five (listed by Devreese, arXiv:cond-mat/0004497) and was half of it in CuCl (whose measured phonon we took from memory), and holes, edges of d or f bands and compounds of Pb, Bi or Po weren't tested."}, "notes": ["Spin–orbit coupling is left out. Where an edge is made of the levels of Sn or Te, other than s levels, it can change that carrier's mass severalfold, and the other values change with the mass.", "Masses are in electron masses, at the polar phonons' energy from each band edge, and α is the Fröhlich coupling. The model leaves out short-range forces, which can trap a carrier whatever its α.", "The remaining notes are on the crystal's structure and ground state.", "Without spin–orbit coupling, a narrow gap in r²SCAN+rVV10 of a compound of Sb, Te, Hg or Tl can be too wide as well as too narrow.", "With spin–orbit coupling a gap in r²SCAN+rVV10 is usually too narrow, so it needn't be nearer the real one than the gap without."], "caution": "Some of these results are doubtful; see the notes after them.", "values": {"electron_frohlich_coupling": 0.939, "electron_polaron_binding_meV": 13, "electron_polaron_mass_m_e": 0.25, "hole_frohlich_coupling": 0.897, "hole_polaron_binding_meV": 12, "hole_polaron_mass_m_e": 0.22, "mean_longitudinal_polar_phonon_meV": 14}, "structure": {"cell": {"a": 4.63, "c": 11.501}, "sites": [["Ba", "1a", 0, 0, 0], ["Sn", "2d", "1/3", "2/3", 0.3456], ["Te", "1b", 0, 0, 0.5], ["Te", "2d", "1/3", "2/3", 0.8107]], "relaxed_in": "r²SCAN+rVV10", "starting_structure": "a calculated one from the Open Quantum Materials Database"}, "ground_state": {"method": "r²SCAN+rVV10", "program": "dft", "energy_above_hull_meV_per_atom": 62, "magnetic_order": "none"}, "notes_on_the_results": {"notes": ["ε∞ is 14.96 and ε₀ is 201, and 1/ε∞ − 1/ε₀, as a mean over directions, is 0.0608. The longitudinal polar modes that screen most lie between 7 and 18 meV.", "Electrons, at Γ: the conductivity mass is 0.20, and α uses ⟨√m⟩² = 0.23. Summed over the polar modes, α is 0.94, and with a mean phonon of 14 meV the length √(ħ/2mω) is 35.1 Å. The polaron is bound by 13.0 meV, and its mass is 0.25. With the band's anisotropy, the coupling is taken to add to the polaron's mass as α = 1.06 would in a round band. By direction and band, the masses run from about 0.15 to 0.68 or more, so one mass stands for them only roughly.", "Holes, at Γ: the conductivity mass is 0.19, and α uses ⟨√m⟩² = 0.21. Summed over the polar modes, α is 0.90, and with a mean phonon of 14 meV the length √(ħ/2mω) is 36.7 Å. The polaron is bound by 12.4 meV, and its mass is 0.22. With the band's anisotropy, the coupling is taken to add to the polaron's mass as α = 1.00 would in a round band. By direction and band, the masses run from about 0.14 to 0.56 or more, so one mass stands for them only roughly.", "With so narrow a calculated gap, ε∞ and a light band's mass can be far off, and the polarons' values with them."]}, "run_times": {"this_property": ["r²SCAN+rVV10 finite-difference Γ-point phonons with their ground state, 2 runs (6 atoms): 22 s (144 k-points) and 69 s (540 k-points) on 16 vCPUs (Intel Xeon).", "r²SCAN DFPT permittivity and Born charges with their ground state (6 atoms, 144 k-points, 576-point k-mesh for the density and further k-points of its own for the field's response): 67 s on 16 vCPUs (AMD EPYC).", "r²SCAN+rVV10 single point with band energies, 2 runs (6 atoms, 144 k-points): 15 s (bands at 16 k-points) and 21 s (bands at 56 k-points) on 4 vCPUs (Intel Xeon).", "Together these used 45 vCPU-minutes."]}}